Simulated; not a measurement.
{"formula": "Eu", "space_group": "Im-3m", "property": "relaxed structure and ground state", "method": {"name": "revPBE+D3", "program": "dft", "in_general": "The crystal is relaxed with density functional theory in a plane-wave PAW code, using revPBE+D3, with spin. That is revPBE, a GGA functional, with the D3(BJ) correction for dispersion forces. DFT starts from a learned potential's guess (PET-MAD or PET-OMat) where that lies near the starting structure, and from the starting structure too where the guess goes far. A few collinear magnetic orders are tried wherever a moment survives, and the relaxation keeps the starting symmetry unless such an order lowers it. All this is at 0 K, for perfectly ordered crystals, without zero-point energy, spin–orbit coupling or a Hubbard U."}, "notes": ["Eu's 4f electrons are in the valence. Functionals often place such levels poorly, and we haven't tested revPBE+D3 on them."], "caution": "Some of these results are doubtful; see the notes after them.", "structure": {"cell": {"a": 4.283}, "sites": [["Eu", "2a", 0, 0, 0]], "relaxed_in": "revPBE+D3", "starting_structure": "a measured one from the Crystallography Open Database", "before_relaxation": {"space_group": "Im-3m", "cell": {"a": 4.551}, "sites": [["Eu", "2a", 0, 0, 0]]}}, "values": {"volume_Å3_per_atom": 39.29, "density_g_per_cm3": 6.42, "formation_energy_eV_per_atom": 0.0, "band_gap_eV": 0.0, "magnetic_order": "antiferromagnetic", "net_spin_moment_μB_per_formula_unit": 0.0, "largest_atomic_spin_moment_μB": 7.07}, "measured": ["Measured at 5 K: a = 4.551 Å (Wyckoff, Crystal Structures, volume 1, 1963; COD 9008534). The relaxed volume is 16.6% smaller."], "notes_on_the_results": {"notes": ["Relaxed Eu: space group Im-3m, 1 atom in the primitive cell, 39.29 Å³ per atom, 6.42 g/cm³", "Neighbours: Eu has 14 Eu (8 at 3.71 and 6 at 4.28 Å).", "Formation energy: 0.000 eV per atom, from bcc Eu (space group Im-3m, antiferromagnetic in revPBE+D3).", "Magnetism: antiferromagnetic, with no net moment. Spins are opposed in 1/4 of the Eu–Eu pairs at 3.71 Å and in 1/3 at 4.28 Å. The spins form (110) layers 3.0 Å apart, two up and two down. The moments within atomic spheres, whose radii are about 0.4 of each atom's shortest bond and so grow with it, are Eu ±7.07 μB.", "This is the lowest state found from six collinear starts. On the structure relaxed from parallel spins, rougher runs with fewer k-points give the states these energies in meV per Eu, by the share of Eu–Eu pairs that are opposed: this order (1/4 at 3.71 Å and 1/3 at 4.28 Å), −21; parallel, 0; half at 3.71 Å and 2/3 at 4.28 Å, +5.9; 3/4 at 3.71 Å and 1/3 at 4.28 Å, +16.2; all at 3.71 Å and none at 4.28 Å, +42. With each relaxed and with the full k-points, this state lies 21 meV per Eu below parallel spins. The list leaves out further states, from +18.7 up.", "By our own fit to the orders' energies, the couplings compete. So a non-collinear order, which this search leaves out, is likely to be lower.", "This order strains the crystal by up to 0.8% and shifts atoms by up to 0.02 Å, which is averaged out in the structure above.", "Band gap (revPBE+D3): none, so it is a metal. The density of states at the Fermi level, averaged over about 0.1 eV, is 1.12 per eV per atom."]}, "run_times": {"this_calculation": ["The learned potential PET-OMat, first guess at the structure, which DFT may not use (1 atom): 11 s on 4 vCPUs (AMD EPYC).", "revPBE+D3 single point, 9 runs (spin-polarised): from 2 s (1 atom, 6×6×6 k-mesh) to 32 s (4 atoms, 432 k-points, light settings) on 4 vCPUs, summing to 2.1 min.", "revPBE+D3 relaxation, 5 runs (spin-polarised): from 13 s (1 atom, 20×20×20 k-mesh, 3 steps) to 4.3 min (4 atoms, 300 k-points, 9 steps) on 4 vCPUs, summing to 8.1 min.", "revPBE+D3 relaxation, 2 runs (spin-polarised): 37 s (2 atoms, 4,000 k-points, 4 steps) and 70 s (4 atoms, 2,000 k-points, 6 steps) on 16 vCPUs (AMD EPYC).", "revPBE+D3 single point with band energies (4 atoms, 2,000 k-points, bands at 264 k-points, spin-polarised): 24 s on 16 vCPUs (AMD EPYC).", "s-dftd3, D3 dispersion energies at several volumes (1 atom): 1 s on 4 vCPUs (AMD EPYC).", "Together these used 77 vCPU-minutes."]}}